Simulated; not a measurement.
{"formula": "HfSe2", "space_group": "P-3m1", "property": "Seebeck coefficient against doping and temperature", "of": {"carriers": "holes"}, "method": {"name": "Boltzmann equation at a constant relaxation time, on HSE06's bands with spin–orbit coupling, as our own script fitted them to its levels and r²SCAN's", "program": "The DFT code and BoltzTraP2 26.3.1", "known_error": "In our tests on 16 doped crystals with gaps under 1 eV in r²SCAN, it missed 66 measured coefficients by 20 μV/K in the median, and nine in ten by under 70."}, "notes": ["BoltzTraP2 interpolated the bands from 461 k-points that symmetry leaves distinct, and misses further points near the edges by about 1 meV.", "Each mass is that of one parabolic band with as many holes and the same conductivity or Seebeck coefficient. Those are of the holes alone, and count the undoped crystal's own among them.", "The values without an axis are for grains of all orientations side by side.", "While one sign of carrier conducts, the coefficient depends on how the relaxation time changes with energy, and not on its length. The second set of values has scattering in proportion to the density of states, which in doped crystals missed measurements by more, nearly always falling short, and sometimes had the wrong sign.", "The highest power factor is sought among the dopings of 10¹⁷ to 10²¹ per cm³ that give the coefficient the carriers' own sign, and leave the Fermi level within 0.5 eV of the gap.", "Doping only moves the Fermi level in the static crystal's bands, which is crude at 10²¹ per cm³. Phonon drag and polarons are left out, and whether the crystal can be so doped or so heated isn't calculated.", "The remaining notes are on the crystal's structure and ground state.", "With spin–orbit coupling a gap in r²SCAN+rVV10 is usually too narrow, so it needn't be nearer the real one than the gap without."], "caution": "Some of these results are doubtful; see the notes after them.", "structure": {"cell": {"a": 3.752, "c": 6.207}, "sites": [["Hf", "1a", 0, 0, 0], ["Se", "2d", "1/3", "2/3", 0.2511]], "relaxed_in": "r²SCAN+rVV10", "starting_structure": "a calculated one from the Materials Project"}, "values": {"net_doping_per_cm3": [1e+18, 1e+19, 1e+20, 1e+21], "seebeck_coefficient_microvolt_per_K": {"300 K": [439, 255, 111, 28], "600 K": [561, 366, 187, 57], "900 K": [461, 424, 237, 85]}, "seebeck_coefficient_with_scattering_by_density_of_states_microvolt_per_K": {"300 K": [332, 157, 57, 12], "600 K": [466, 274, 118, 28], "900 K": [490, 344, 168, 45]}, "seebeck_coefficient_by_axis_microvolt_per_K": {"a": {"300 K": [427, 244, 106, 28], "600 K": [553, 358, 182, 58], "900 K": [426, 419, 234, 87]}, "c": {"300 K": [514, 316, 129, 26], "600 K": [593, 395, 201, 53], "900 K": [595, 440, 246, 79]}}, "conductivity_over_relaxation_time_1e18_per_ohm_m_s": {"300 K": [0.073, 0.7, 6.1, 45], "600 K": [0.062, 0.61, 5.7, 44], "900 K": [0.07, 0.55, 5.3, 43]}, "conductivity_over_relaxation_time_by_axis_1e18_per_ohm_m_s": {"a": {"300 K": [0.094, 0.89, 7.1, 51], "600 K": [0.073, 0.72, 6.6, 50], "900 K": [0.083, 0.64, 6.1, 49]}, "c": {"300 K": [0.03, 0.32, 4.1, 35], "600 K": [0.038, 0.38, 4.0, 34], "900 K": [0.044, 0.38, 3.8, 32]}}, "undoped_seebeck_coefficient_microvolt_per_K": {"600 K": 13, "900 K": -26}, "undoped_seebeck_coefficient_with_scattering_by_density_of_states_microvolt_per_K": {"600 K": 557, "900 K": 350}, "undoped_seebeck_coefficient_by_axis_microvolt_per_K": {"a": {"600 K": -76, "900 K": -109}, "c": {"600 K": 571, "900 K": 483}}, "undoped_conductivity_over_relaxation_time_1e18_per_ohm_m_s": {"600 K": 0.00098, "900 K": 0.042}, "undoped_conductivity_over_relaxation_time_by_axis_1e18_per_ohm_m_s": {"a": {"600 K": 0.0013, "900 K": 0.054}, "c": {"600 K": 0.00041, "900 K": 0.018}}, "undoped_carriers_of_each_sign_per_cm3": {"600 K": 8500000000000000.0, "900 K": 3.9e+17}, "fermi_level_below_the_valence_band_top_eV": {"300 K": [-0.06, 0.01, 0.1, 0.36], "600 K": [-0.19, -0.07, 0.07, 0.35], "900 K": [-0.34, -0.17, 0.03, 0.34]}, "conductivity_mass_in_electron_masses": {"300 K": [0.39, 0.4, 0.46, 0.62], "600 K": [0.46, 0.46, 0.49, 0.63], "900 K": [0.51, 0.51, 0.53, 0.65]}, "seebeck_mass_in_electron_masses": {"300 K": [0.66, 0.71, 0.88, 0.92], "600 K": [0.85, 0.86, 0.92, 0.96], "900 K": [0.92, 0.92, 0.94, 0.99]}, "highest_power_factor_over_relaxation_time_1e10_W_per_m_K2_s": {"300 K": 7.6, "600 K": 22, "900 K": 37}, "doping_at_that_power_factor_per_cm3": {"300 K": 1e+20, "600 K": 2e+20, "900 K": 4e+20}, "seebeck_coefficient_at_that_power_factor_microvolt_per_K": {"300 K": 102, "600 K": 134, "900 K": 145}, "gap_of_these_bands_eV": 0.96}, "ground_state": {"method": "r²SCAN+rVV10", "program": "dft", "energy_above_hull_meV_per_atom": 0, "magnetic_order": "none"}, "notes_on_the_results": {"notes": ["The bands are r²SCAN's, corrected by a fit to HSE06's own levels at 57 k-points. Near the edges the fit misses a point that is left out of it by about 7 meV, on average.", "The bands have a gap of 0.96 eV, against a gap of 0.64 eV in r²SCAN with spin–orbit coupling.", "Within 0.3 eV of their top, the valence bands have maxima at Γ (one valley) and at Γ (one valley, 0.04 eV lower).", "The undoped crystal's own electrons and holes change the coefficient by 10 μV/K or more up to 10¹⁸ per cm³ at 900 K, and the second set's often at heavier doping and lower temperature too. Those values hang on the gap, and on giving electrons and holes the same relaxation time.", "The undoped values hang on the gap, and the coefficient above all on the assumption that electrons and holes have the same relaxation time. At 900 K the two sets disagree even in its sign, so the bands alone don't settle it. At 600 K they hold only for a perfect crystal, since a real one's defects can outnumber so few carriers. At 300 K the gap is too wide for the sums to give them.", "The remaining notes are on the crystal's structure and ground state.", "At its size, the gap in r²SCAN+rVV10 is typically 20 to 40% too narrow, by our tests, and can be under half the real one."]}, "run_times": {"this_property": ["r²SCAN single point, 2 runs (3 atoms): 2 s (144 k-points) and 4 s (600 k-points) on 4 vCPUs (AMD EPYC).", "r²SCAN single point with band energies, 3 runs (3 atoms, 320 k-points): from 3 s (bands at 15 k-points) to 7 s (bands at 207 k-points) on 4 vCPUs, summing to 14 s.", "r²SCAN+SOC single point with band energies, 4 runs (3 atoms, 288 k-points): from 46 s (bands at 19 k-points) to 67 s (bands at 123 k-points) on 4 vCPUs, summing to 3.7 min.", "r²SCAN+SOC single point with band energies (3 atoms, 288 k-points, bands at 183 k-points): 30 s on 16 vCPUs (AMD EPYC).", "Gaussian-process model of a hybrid's correction to the bands, 3 runs: 1 to 5 s each on 4 vCPUs, summing to 8 s.", "HSE06+SOC single point with band energies, 2 runs (3 atoms, 108 k-points, light settings): 4.7 min (bands at 21 k-points) and 5.5 min (bands at 17 k-points) on 16 vCPUs.", "BoltzTraP2, band interpolation and Boltzmann transport (3 atoms, 5 bands, 461 irreducible k-points): 9 s on 4 vCPUs (AMD EPYC).", "BoltzTraP2, band interpolation and search for valleys (3 atoms, 5 bands, 461 irreducible k-points): 7 s on 4 vCPUs (AMD EPYC).", "Together these used 3.1 vCPU-hours."]}}